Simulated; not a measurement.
{"formula": "Ca2AsPO7", "space_group": "Cm", "property": "large polarons", "method": {"name": "r²SCAN, by Fröhlich's model and Feynman's solution of it, from the band masses, the Born charges and the vibrations at Γ", "program": "dft", "known_error": "In our tests on six simple semiconductors and halides, the electrons' coupling lay within 20% of the value that follows from measurements in five (listed by Devreese, arXiv:cond-mat/0004497) and was half of it in CuCl (whose measured phonon we took from memory), and holes, edges of d or f bands and compounds of Pb, Bi or Po weren't tested."}, "notes": ["Spin–orbit coupling is left out. Where an edge is made of the levels of As, other than s levels, it can change that carrier's mass severalfold, and the other values change with the mass.", "Masses are in electron masses, at the polar phonons' energy from each band edge, and α is the Fröhlich coupling. The model leaves out short-range forces, which can trap a carrier whatever its α.", "Here k is in the reciprocal vectors of the cell that is given.", "The remaining notes are on the crystal's structure and ground state.", "The gap in r²SCAN is typically 20 to 30% too narrow, by our tests."], "caution": "Some of these results are doubtful; see the notes after them.", "values": {"electron_frohlich_coupling": 2.78, "electron_polaron_binding_meV": 177, "electron_polaron_mass_m_e": 1.0, "hole_frohlich_coupling": 7.49, "hole_polaron_binding_meV": null, "hole_polaron_mass_m_e": null, "mean_longitudinal_polar_phonon_meV": 61}, "structure": {"cell": {"a": 6.946, "b": 9.217, "c": 4.781, "beta": 100.84}, "sites": [["Ca", "4b", 0, 0.1928, 0], ["As", "2a", 0.2847, 0, 0.5874], ["P", "2a", 0.7253, 0, 0.4142], ["O", "2a", 0.148, 0, 0.2635], ["O", "2a", 0.5294, 0, 0.5433], ["O", "2a", 0.8857, 0, 0.6808], ["O", "4b", 0.2276, 0.363, 0.2344], ["O", "4b", 0.2668, 0.1523, 0.7683]], "relaxed_in": "r²SCAN", "starting_structure": "a calculated one from the Open Quantum Materials Database"}, "ground_state": {"method": "r²SCAN", "program": "dft", "energy_above_hull_meV_per_atom": 25, "magnetic_order": "none"}, "notes_on_the_results": {"notes": ["ε∞ is 2.77 and ε₀ is 7.75, and 1/ε∞ − 1/ε₀, as a mean over directions, is 0.232. The longitudinal polar modes that screen most lie between 31 and 140 meV. One mean stands for them only roughly.", "Electrons, at Γ: the conductivity mass is 0.58, and α uses ⟨√m⟩² = 0.58. Summed over the polar modes, α is 2.78, and with a mean phonon of 61 meV the length √(ħ/2mω) is 10.4 Å. The polaron is bound by 177 meV, and its mass is 1.0.", "Holes, at the zone-boundary point k = (0, 0, 0.5): the conductivity mass is 3.9, and α uses ⟨√m⟩² = 4.3. Summed over the polar modes, α is 7.49, and with a mean phonon of 63 meV the length √(ħ/2mω) is 3.8 Å. The polaron is bound by 554 meV, and its mass is 190. With the band's anisotropy, the coupling is taken to add to the polaron's mass as α = 8.63 would in a round band. By direction and band, the masses run from about 2.7 to 12 or more, so one mass stands for them only roughly. The polaron's binding and mass count as no value, since so strongly coupled a carrier may well trap itself and hop, which a large polaron's model doesn't describe. Another valley at the zone-boundary point k = (0, 1, 0.5), 0.13 eV further from the gap, is left out."]}, "run_times": {"this_property": ["r²SCAN DFPT Γ-point phonons, permittivity and Born charges with their ground state (11 atoms, 75 k-points, further k-points of its own for the field's response): 23 s on 16 vCPUs (AMD EPYC).", "r²SCAN single point with band energies, 5 runs (11 atoms, 75 k-points): from 9 s to 28 s (both of those: bands at 5 k-points) on 4 vCPUs, summing to 95 s.", "Together these used 12 vCPU-minutes."]}}